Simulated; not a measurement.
{"formula": "Bi2O2(TeO3)", "space_group": "Aem2", "property": "point defect", "of": {"defect": "Bi on Te's site"}, "method": {"name": "r²SCAN+rVV10 supercell at one k-point, searched from several starting structures in PBEsol, relaxed in VASP, given its energies by single points in our DFT code, corrected for its size, and set against HSE06's band edges", "program": "VASP 6.6.1 for the supercells' structures, with our DFT code for their energies, our DFT code for the band edges and the permittivity, and pydefect 0.10.1 for the correction", "known_error": "This sort of defect wasn't checked systematically, but donors' levels deeper than 0.1 eV were 0.4 eV from measured ones on average, and anion vacancies' 0.6 eV; formation energies were 0.5 eV off for Schottky and Frenkel pairs, nearly all in halides, and a like calculation of neutral oxygen vacancies was 0.8 eV off. All those tests but the oxygen vacancies' had VASP's energies for the supercells, and not our DFT code's. The cells weren't relaxed again in our DFT code, which would usually change the energies only slightly."}, "notes": ["Charges from +1 to −1 were calculated, in a supercell of 96 atoms whose images lie 11.5 Å apart. There, at one mean-value k-point, away from Γ, VASP relaxed seven defect structures with PBEsol, and then, with r²SCAN+rVV10, the best at each charge that the defect held. A relaxation stops, often at its first step in the second functional, once it is predicted to gain under 4 meV more in the first or 8 meV in the second, and that gain is counted. One that runs out of steps may have up to 50 meV left. The size correction (after Kumagai and Oba) uses a static permittivity of 17 to 51 by axis.", "Only the nearest neighbours are listed, so longer bonds may be left out. In such a compound of Bi, HSE06's gap may be too wide as well as too narrow, and the levels' depths err with it. The edges' error also passes into the formation energies of charged states, and of those with a shallow or localised carrier.", "The remaining notes are on the crystal's structure and ground state.", "Without spin–orbit coupling, a wide gap in r²SCAN+rVV10 of an oxide of Bi is typically within about 10% of the measured edge of absorption."], "caution": "Some of these results are doubtful; see the notes after them.", "values": {"host_band_gap_eV": 3.14, "stable_charges": [-1], "further_charges_may_be_stable": true, "transition_levels": [], "formation_energy_with_fermi_level_at_valence_band_top_eV": {"-1": 2.27}, "formation_energy_with_fermi_level_in_mid_gap_eV": 0.7, "growth_for_these_energies": {"favours_the_defect": "most", "chemical_potentials_from_elements_at_0_K_eV": {"Bi": -0.75, "Te": -0.4}, "in_equilibrium_with": ["solid Bi₆Te₂O₁₅", "solid Bi₂O₃ from the Materials Project"]}, "opposite_growth": {"chemical_potentials_from_elements_at_0_K_eV": {"Bi": -0.85, "Te": 0.0}, "in_equilibrium_with": ["elemental Te", "solid Bi₂O(TeO₃)₂ from the Materials Project"], "adds_to_formation_energy_eV": 0.51}}, "structure": {"cell": {"a": 11.542, "b": 16.442, "c": 5.497}, "sites": [["Bi", "4c", 0.1208, 0.25, 0], ["Bi", "4c", 0.3763, 0.25, 0.4822], ["Bi", "8d", 0.1088, 0.085, 0.4682], ["Te", "8d", 0.3685, 0.0797, 0.9602], ["O", "4a", 0, 0, 0.2671], ["O", "4c", 0.2095, 0.25, 0.3492], ["O", "8d", 0.0186, 0.1606, 0.1884], ["O", "8d", 0.2349, 0.0454, 0.1216], ["O", "8d", 0.2965, 0.1593, 0.7682], ["O", "8d", 0.4336, 0.1449, 0.2061]], "relaxed_in": "r²SCAN+rVV10", "starting_structure": "a measured one from the Crystallography Open Database"}, "ground_state": {"method": "r²SCAN+rVV10", "program": "our DFT code", "energy_above_hull_meV_per_atom": 0, "magnetic_order": "none"}, "notes_on_the_results": {"notes": ["Aligned by the mean electrostatic potential, HSE06's valence-band top lies 0.45 eV below r²SCAN+rVV10's, and its conduction-band bottom 0.23 eV above r²SCAN+rVV10's, whose gap is 2.47 eV with the supercell's settings. These values leave out spin–orbit coupling, which narrows the ground state's gap by 0.07 eV. Unless it is said below, a deep level stays put while those edges move, so its depth changes by that edge's shift.", "The formation energies and levels are from single points in our DFT code with r²SCAN+rVV10, at the same k-point, on the structures that VASP relaxed: the perfect cell's and the defect's at charges of +1, 0 and −1, and also as the trapped hole distorts it. The elements' energies are our DFT code's too, as the chemical potentials are. The structures, the spins, the orbitals that decide which states count and the relaxation that follows a capture are VASP's. So are r²SCAN's own gap and band edges above.", "At a charge of −1, it has 3 O at 2.09 to 2.15 Å, where Te had 3 O at 1.87 Å. At a charge of +1, it has 3 O at 2.08 to 2.17 Å, where Te had 3 O at 1.87 Å.", "The following capture's numbers are only for information, and aren't settled, since the energy of one of its two charges isn't. At a charge of 0 the defect can capture an electron from the conduction-band bottom, which frees 2.67 eV. The atoms then move, by 5.0 amu^½ Å in mass-weighted distance, and give 0.73 eV to phonons, so the emission peaks at 1.94 eV. Of that relaxation, 0.25 eV is the correction for the cell's size, mostly for the ions' polarisation beyond it. The motion and its forces are only those within the cell. By the forces that set off that motion, the phonons' mean energy is 58 meV, and so the Huang–Rhys factor is 13. That makes the band 0.48 eV wide at half its height in the cold, and 0.54 eV at 300 K. The two states' parabolas cross 1.3 eV up, which is the classical barrier to capture without light. Any error in HSE06's gap passes into these energies. This capture is at the level (0/−1), 0.47 eV above the valence-band top and 2.67 eV below the conduction-band bottom. That isn't among the levels above, since the state at a charge of 0 misses being stable by 0.08 eV where it comes nearest. In that state the hole traps itself. 25% of its orbital is on one Bi, with 36% in all on two O nearby. The Bi's 6 bonds to O, of 2.24 to 2.67 Å, shorten by between 0.04 and 0.13 Å. Farther out, two O at 5.61 to 6.73 Å move most, by 0.18 to 0.23 Å.", "At a charge of +1, but for the move of the valence-band top to HSE06's, holes are bound hardly more deeply than in the perfect crystal, if at all, and may lie on the host. So that charge isn't counted. Whether a charge more positive than −1 is stable isn't known, since that turns on an energy that this method can't give.", "These numbers aren't settled, and are only for information. With the Fermi level at the valence-band top, the formation energy came out at 1.17 eV at a charge of +1 and 1.80 eV at 0. Counted from the valence-band top, the runs put the level (+1/−1) at 0.55 eV.", "O₂ is taken as no richer than at 1000 K and 1 bar, and all else is at 0 K. With the Fermi level less than 0.87 eV below the conduction-band bottom its energy is below zero, so it would form until it had pushed the Fermi level back."]}, "run_times": {"this_property": ["Our DFT code, r²SCAN single point (32 atoms, 24 k-points): 40 s on 4 vCPUs (Intel Xeon 6975P-C).", "Our DFT code, r²SCAN single point (32 atoms, 96 k-points): 19 s on 16 vCPUs (AMD EPYC).", "Our DFT code, r²SCAN single point with band energies, 3 runs (32 atoms): from 35 s (48 k-points, bands at 4 k-points) to 1.9 min (24 k-points, bands at 28 k-points) on 4 vCPUs, summing to 3.4 min.", "Our DFT code, HSE06 single point with band energies (32 atoms, 24 k-points, bands at 1 k-point): 2.4 min on 32 vCPUs (AMD EPYC).", "Our DFT code, r²SCAN DFPT Γ-point phonons, permittivity and Born charges with their ground state (32 atoms, 45 k-points, further k-points of its own for the field's response): 11 s on one H100 GPU.", "Our DFT code, r²SCAN DFPT Γ-point phonons with their ground state (32 atoms, 120 k-points): 6.2 min on 16 vCPUs (AMD EPYC).", "pydefect, finite-size charge corrections, 12 runs: 2 to 4 s each on 4 vCPUs (AMD EPYC), summing to 37 s.", "Our DFT code, r²SCAN+rVV10 single point, 5 runs (96 atoms, 1 k-point): from 65 s to 4.8 min (spin-polarised) on 4 vCPUs (Intel Xeon), summing to 14 min.", "Our DFT code, r²SCAN+rVV10 single point with band energies, 2 runs (32 atoms, 48 k-points): 88 s (bands at 4 k-points) and 1.9 min (bands at 13 k-points) on 4 vCPUs (Intel Xeon).", "Its runs, timed or not, include those on the perfect crystal, and any on an element, but not those behind its hull of competing phases."]}}